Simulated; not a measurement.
{"series": "Fe between the atoms in BAs, at each charge, as a scatterer of heat", "what_changes": "the charge", "about": "These values are gathered from the members' own records, and the series may have further members that aren't given here. A pair of members is compared in the methods that have both. The methods disagree on it if two put it in opposite orders, each by more than any stated margin, and it's otherwise too close to tell if one is within that margin. Signs are counted likewise. A percentage is null where the mean size is within the margin. Agreement between methods doesn't show that they're right.", "quantities": [{"quantity": "the thermal resistivity that 1e20 defects per cm³ add at 300 K, in m K/kW", "methods_and_checks": ["Each value is from VASP's force constants in that method, our T-matrix for one defect, and phono3py's Boltzmann equation, with our own sum over the three lowest branches. HSE06 and PBEsol take part of their force constants from r²SCAN, so the three aren't independent. Scattering by free carriers is left out, and for dopants that give them the measured added resistivity is typically four times r²SCAN's. For other impurities r²SCAN's is typically off by a factor of 1.6, either way. Both missed our pass mark of 1.5. Defects nearly always lower the conductivity, so the tally of signs says little here."], "members": [{"member": "a charge of +1", "note": "It's rough in every method, for a reason that its own record gives.", "r²SCAN": 7.05, "HSE06": 7.14, "PBEsol": 7.19}, {"member": "a charge of 0", "r²SCAN": 6.73, "HSE06": 6.39, "PBEsol": 6.3}], "agreement": {"all methods": {"on_each_member's_sign": {"agree": 2, "disagree": 0}, "on_each_pair's_order": {"agree": 1, "disagree": 0}}, "HSE06 against r²SCAN": {"on_each_member's_sign": {"agree": 2, "disagree": 0}, "on_each_pair's_order": {"agree": 1, "disagree": 0}, "mean_difference": -0.125, "mean_absolute_difference_as_percent_of_the_mean_size": 3.1, "mean_absolute_difference_in_changes_between_members_as_percent_of_their_mean_size": 134.4}, "PBEsol against r²SCAN": {"on_each_member's_sign": {"agree": 2, "disagree": 0}, "on_each_pair's_order": {"agree": 1, "disagree": 0}, "mean_difference": -0.145, "mean_absolute_difference_as_percent_of_the_mean_size": 4.1, "mean_absolute_difference_in_changes_between_members_as_percent_of_their_mean_size": 178.1}}}, {"quantity": "the fall in the conductivity, as a mean over directions, at 300 K with 1e20 defects per cm³, in per cent", "methods_and_checks": ["Each value is from VASP's force constants in that method, our T-matrix for one defect, and phono3py's Boltzmann equation, with our own sum over the three lowest branches. HSE06 and PBEsol take part of their force constants from r²SCAN, so the three aren't independent. Scattering by free carriers is left out, and for dopants that give them the measured added resistivity is typically four times r²SCAN's. For other impurities r²SCAN's is typically off by a factor of 1.6, either way. Both missed our pass mark of 1.5. Defects nearly always lower the conductivity, so the tally of signs says little here."], "members": [{"member": "a charge of +1", "note": "It's rough in every method, for a reason that its own record gives.", "r²SCAN": 91.1, "HSE06": 92.0, "PBEsol": 90.0}, {"member": "a charge of 0", "r²SCAN": 90.7, "HSE06": 91.2, "PBEsol": 88.7}], "agreement": {"margin": 1.0, "all methods": {"on_each_member's_sign": {"agree": 2, "disagree": 0}, "on_each_pair's_order": {"agree": 0, "disagree": 0, "too_close_to_tell": 1}}, "HSE06 against r²SCAN": {"on_each_member's_sign": {"agree": 2, "disagree": 0}, "on_each_pair's_order": {"agree": 0, "disagree": 0, "too_close_to_tell": 1}, "mean_difference": 0.7, "mean_absolute_difference_as_percent_of_the_mean_size": 0.8, "mean_absolute_difference_in_changes_between_members_as_percent_of_their_mean_size": null}, "PBEsol against r²SCAN": {"on_each_member's_sign": {"agree": 2, "disagree": 0}, "on_each_pair's_order": {"agree": 0, "disagree": 0, "too_close_to_tell": 1}, "mean_difference": -1.55, "mean_absolute_difference_as_percent_of_the_mean_size": 1.7, "mean_absolute_difference_in_changes_between_members_as_percent_of_their_mean_size": null}}}]}